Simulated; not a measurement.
{"formula": "BaPt2Al", "space_group": "Pmmn", "property": "optical response and colour of a metal", "method": {"name": "r²SCAN", "program": "dft", "known_error": "In our tests on 21 metals, its reflectance near 633 nm missed the measured one by 4 percentage points in the median, but by 19 to 28 in copper, TiN and AuAl₂, and in an earlier test by 38 in VN."}, "notes": ["The spectrum is that of independent particles, without local fields or spin–orbit coupling. The free electrons' damping isn't calculated, but taken as 0.1 eV. The transitions between bands are smeared by 0.1 eV, and their lifetimes, which would smooth peaks and dips, are left out.", "A reflectance is a flat surface's at normal incidence, and the colour is that of its mirror reflection in daylight. They and ε are means over polarisations. The film is free-standing and has that mean ε, and the sunlight is AM1.5G. The sphere is far smaller than the wavelength, and a value for a range is a mean over photon energy.", "The lowest plasmon is taken as the first energy at which ε₁ rises through zero with an ε₂ under 2, or under 5 if that zero is sharp. The strongest peak of energy loss can lie far higher. Over 8 eV ε₁ often grazes zero, so the plasmon can be many eV wide, and another zero could have counted. Its energy hasn't been tested against measurement."], "structure": {"origin_choice": 2, "cell": {"a": 4.323, "b": 6.991, "c": 6.291}, "sites": [["Ba", "2a", 0.25, 0.25, 0.1319], ["Pt", "4e", 0.25, 0.0555, 0.627], ["Al", "2b", 0.25, 0.75, 0.3977]], "relaxed_in": "r²SCAN", "starting_structure": "a calculated one from the Alexandria database"}, "values": {"unscreened_plasma_energy_of_free_electrons_eV": 4.32, "least_unscreened_plasma_energy_over_polarisations_eV": 1.61, "polarisation_of_plasmon_and_onset": "along b", "lowest_plasmon_eV": 10.93, "interband_onset_eV": null, "reflectance_percent": {"450 nm": 48, "550 nm": 52, "633 nm": 59, "650 nm": 59}, "permittivity_at_633_nm": {"ε1": -4.4, "ε2": 16}, "interband_ε2": {"0.5 eV": 25, "0.75 eV": 15, "1 eV": 11, "1.25 eV": 16, "1.5 eV": 20, "2 eV": 15, "3 eV": 10, "5 eV": 4.1}, "plasmonic_quality_−ε1/ε2_at_633_nm": 0.28, "colour_CIELAB": {"L*": 78, "a*": 4, "b*": 5, "C*": 7}, "sunlight_absorbed_by_an_opaque_piece_percent": 46, "daylight_through_a_10_nm_film_percent": 34, "width_of_hyperbolic_range_eV": 0.24, "absorption_of_a_small_sphere_in_water_um2_per_um3": {"400 to 700 nm": 19, "700 to 1350 nm": 5.2}, "mean_interband_ε2_from_800_to_2500_nm": 16}, "ground_state": {"method": "r²SCAN", "program": "dft", "energy_above_hull_meV_per_atom": 17, "magnetic_order": "none"}, "notes_on_the_results": {"notes": ["The free electrons' plasma energy is 4.32 eV (5.1 along a, 5.2 along b and 1.6 along c). The plasmon is given for light polarised along b, where the crystal conducts best. That polarisation's ε₁ first rises through zero at 5.53 eV, but with an ε₂ of 3.7 that is too damped to count as a plasmon. With such a loss a zero counts only if its width is under a fifth of its energy, and this one's width is more than that energy. The lowest zero that is sharp, or has little loss, is the plasmon at 10.93 eV.", "Up to 8 eV, the mean ε₂ of the transitions between bands has a local peak of 22 at 1.7 eV. For light polarised along b, the ε₂ of the transitions between bands is already over 1 at 0.3 eV, the lowest energy that is looked at, so no onset is given. A clear window, in which it stays under 1 just above the plasmon, is looked for only where the plasmon lies under 5 eV.", "At 633 nm, by axis, ε is −11 + 21i along a, −13 + 14i along b and 11 + 12i along c. Depending on the polarisation, it reflects 66% along a, 70% along b and 41% along c, a contrast of 30 points by the unrounded values.", "The absorption of a small sphere of it in water has no strong, clear peak between 0.5 and 5 eV, but rises to 96 μm² per μm³ by 5 eV. The sphere's plasmon needs ε₁ near −3.5 and a small ε₂.", "From 0.70 eV to 0.94 eV the crystal is hyperbolic: ε₁ is negative for one polarisation and positive for another, and in both larger in size than ε₂. The loss matters least at 0.89 eV, where ε is −15 + 9.6i along a, −28 + 25i along b and 10 + 6.6i along c. Its lower end is set by the positive ε₁, and just beyond it ε is 8.0 + 8.2i along c. Its upper end is set by the negative ε₁, and just beyond it ε is −22 + 23i along b."]}, "run_times": {"this_property": ["r²SCAN single point with independent-particle optics (8 atoms, 320 k-points, 160-point k-mesh for the optics, 134 bands, k·p interpolation between the k-points): 1.7 min on 4 vCPUs (AMD EPYC)."]}}